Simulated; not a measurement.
{"formula": "TlCl", "space_group": "Pm-3m", "property": "the optical frequencies, with the atoms that move in each", "method": {"name": "lattice dynamics at Γ, starting from the crystal as relaxed in r²SCAN-L", "program": "VASP 6.6.1", "run_in": "r²SCAN-L", "as_run": ["VASP calculated the vibrations at Γ from displacements in r²SCAN-L, for the relaxed crystal."], "in_general": "The harmonic frequencies at the zone centre of the primitive cell are calculated in the ground state's own method and magnetic order, for a metal or an insulator. They leave out the longitudinal shift, anharmonicity and the rest of the zone, so they can't show that a crystal is stable. Against 15 or more crystals' measurements, r²SCAN's and HSE06's highest frequency was typically 2 or 3% off, more if soft. Our DFT code gives the force constants, or VASP the forces on displaced atoms, from which our own scripts take them. The scripts impose the crystal's symmetry and the acoustic sum rule, and find the modes."}, "notes": ["VASP calculated the vibrations at Γ from displacements in r²SCAN-L, for the relaxed crystal."], "values": {"lowest_optical_vibration_at_Γ_in_cm⁻¹": 49, "highest_vibration_at_Γ_without_the_longitudinal_shift_in_cm⁻¹": 49}, "structure": {"cell": {"a": 3.848}, "sites": [["Tl", "1a", 0, 0, 0], ["Cl", "1b", 0.5, 0.5, 0.5]], "relaxed_in": "r²SCAN-L", "starting_structure": "a measured one from the Crystallography Open Database"}, "notes_on_the_results": {"notes": ["Optical vibrations at Γ in cm⁻¹: 49 (×3). Its kinetic energy is 85% Cl and 15% Tl. In a polar crystal these are the transverse frequencies.", "Each element's frequency in cm⁻¹, if one of its atoms moved in every primitive cell, all in step, with the other atoms held, as a root mean square over sites and directions: Tl 19 and Cl 45. That leaves out the forces between an atom and its own copies, the nearest 3.8 Å away, so an atom that moved alone could be far faster. The root mean square of all the frequencies at Γ, with the three acoustic ones as zero, is 34 cm⁻¹."]}, "run_times": {"this_calculation": ["VASP, r²SCAN-L forces in one displaced cell for Γ phonons, 4 runs (2 atoms, 256 k-points): 33 to 98 s each on 16 vCPUs (AMD EPYC), summing to 4.0 min."]}}